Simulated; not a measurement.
{"formula": "BaSi6N8", "space_group": "Imm2", "property": "surface energy and band edges", "of": {"face": "(1 0 1)", "terminations": ["half a plane of Ba, with 2 N at 0.76 Å beneath it as cut", "half a plane of Ba, with 2 N at 0.57 Å beneath it as cut"]}, "method": {"name": "r²SCAN on a slab", "program": "dft"}, "notes": ["The cut leaves half of one plane on each side, and a face that ends in a whole plane can have very different values.", "The cut breaks 11.5 Ba–N (2.79 to 3.24 Å) and 9.2 Si–N (1.75 to 1.77 Å) bonds per nm², for the two new faces together.", "The slab's two sides differ, so its energy and stress are their means, and any pair of numbers is in the order of the terminations.", "The slab is bare and stoichiometric. A learned potential (PET-OMat) chose its cut.", "The remaining notes are on the crystal's structure and ground state.", "The gap in r²SCAN is typically 20 to 30% too narrow, by our tests."], "caution": "Some of these results are doubtful; see the notes after them.", "structure": {"cell": {"a": 7.938, "b": 9.356, "c": 4.841}, "sites": [["Ba", "2a", 0, 0, 0], ["Si", "4d", 0, 0.3715, 0.4835], ["Si", "8e", 0.2011, 0.3392, 0.9884], ["N", "4c", 0.2154, 0, 0.5445], ["N", "4d", 0, 0.3176, 0.1386], ["N", "8e", 0.1794, 0.2982, 0.6371]], "relaxed_in": "r²SCAN", "starting_structure": "a calculated one from the Materials Project", "slab": {"atoms": 150, "thickness_A": 20.7, "surface_cell": {"a": 9.3, "b": 9.36, "gamma": 90.0}}}, "values": {"mean_surface_energy_J_per_m2": null, "ionisation_energy_eV": null, "electron_affinity_eV": null}, "ground_state": {"method": "r²SCAN", "program": "dft", "energy_above_hull_meV_per_atom": 0, "magnetic_order": "none"}, "notes_on_the_results": {"notes": ["As cut, the slab has an electric field inside, from a polar cut or from charge that passes between its sides, and it wasn't relaxed. Another termination of this face needn't have one. Such a field tilts a slab's levels, and makes its energy depend on its thickness. So its figures are unreliable, and none is given as a value."], "on_the_method": {"known_error": "None applies, since it gives no value."}}, "run_times": {"this_property": ["The learned potential PET-OMat, first guess at the structure, which DFT may not use (15 atoms): 12 s on 4 vCPUs (AMD EPYC).", "The learned potential PET-OMat, screening and relaxations of candidate slabs, 4 runs (at most 128 atoms): from 3.3 min (1 face) to 9.4 min (12 faces) on 16 vCPUs, summing to 22 min.", "r²SCAN single point, 12 runs: from 9 s (60 atoms, 4 k-points, cell with vacuum) to 6.8 min (150 atoms, 45 k-points, cell with vacuum) on 16 vCPUs, summing to 23 min.", "r²SCAN single point, 13 runs: from 10 s (15 atoms, 96 k-points) to 3.9 min (30 atoms, 576 k-points) on 4 vCPUs, summing to 12 min.", "r²SCAN single point, 2 runs (cell with vacuum): 4 s (75 atoms, 16 k-points) and 5 s (150 atoms, 9 k-points) on one H100 GPU.", "r²SCAN relaxation in a fixed cell, 2 runs (60 atoms, cell with vacuum): 71 s (6 k-points, 7 steps) and 7.0 min (8 k-points, 6 steps) on 4 vCPUs (AMD EPYC).", "r²SCAN relaxation in a fixed cell (90 atoms, 6 k-points, cell with vacuum, 6 steps): 5 s on one H100 GPU.", "r²SCAN relaxation in a fixed cell, 3 runs (cell with vacuum): from 24 s (45 atoms, 12 k-points, 6 steps) to 57 s (90 atoms, 8 k-points, 7 steps) on 16 vCPUs (Intel Xeon), summing to 2.0 min.", "r²SCAN single point with band energies, 3 runs (cell with vacuum): from 51 s (75 atoms, 15 k-points, bands at 22 k-points) to 2.4 min (90 atoms, 10 k-points, bands at 18 k-points) on 16 vCPUs (Intel Xeon), summing to 4.9 min.", "r²SCAN single point with band energies, 2 runs (15 atoms, bands at 1 k-point): 4 s (45 k-points) and 5 s (32 k-points) on 4 vCPUs (Intel Xeon).", "HSE06 single point with band energies (15 atoms, 32 k-points, bands at 2 k-points): 14 s on 16 vCPUs (AMD EPYC).", "HSE06 single point, 3 runs (cell with vacuum): from 46 s (60 atoms, 3 k-points) to 96 s (45 atoms, 6 k-points) on 16 vCPUs (Intel Xeon), summing to 3.2 min.", "Together these used 16 vCPU-hours and 15 s of an H100.", "These runs were for 7 cuts of its faces together."]}}